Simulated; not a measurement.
{"formula": "Th5Np3S8", "space_group": "R-3m", "property": "band gap", "method": {"name": "HSE06, without phonons or spin–orbit coupling", "program": "dft", "known_error": "In our tests HSE06 left no gap in two magnets that are measured to have one of about 1 eV or more."}, "notes": ["The calculation keeps the crystal's symmetry, so it could miss a gap that needs orbitals or charges to order, or atoms to pair.", "The remaining notes are on the crystal's structure and ground state.", "A partly filled 5f shell has several states in r²SCAN, and a calculation can end in one that is up to 0.1 eV per atom above the lowest, with another gap and another ranking of the magnetic orders. In our tests, r²SCAN's volumes for metals with moments on uranium, plutonium or americium ran from 6% too small to 15% too large.", "The ground state's moments on neptunium are the spins alone, without the orbital moments that spin–orbit coupling brings. The real moments on neptunium, and their order, may be quite different, and in many such metals they vanish.", "DFT can miss strong correlation in the 5f bands of neptunium, so the real states at the Fermi level may be quite different.", "r²SCAN can give a metal moments that are too large, or that the real one lacks, and can choose the wrong order."], "structure": {"cell": {"a": 8.03, "c": 19.742}, "sites": [["Th", "3a", 0, 0, 0], ["Th", "3b", 0, 0, 0.5], ["Th", "9d", 0.5, 0, 0.5], ["Np", "9e", 0.5, 0, 0], ["S", "6c", 0, 0, 0.2525], ["S", "18h", 0.1648, 0.8352, 0.5848]], "relaxed_in": "r²SCAN", "starting_structure": "a calculated one from the Alexandria database"}, "values": {"band_gap_eV": 0.0}, "ground_state": {"method": "r²SCAN", "program": "dft", "energy_above_hull_meV_per_atom": 4, "band_gap_eV": 0.0, "band_gap_with_spin_orbit_eV": 0.0, "magnetic_order": "ferromagnetic"}, "notes_on_the_results": {"notes": ["Neither spin has a gap at the Fermi level in HSE06."]}, "run_times": {"this_property": ["HSE06 single point with band energies (16 atoms, 50 k-points, bands at 7 k-points, spin-polarised): 19 min on 16 vCPUs (AMD EPYC).", "HSE06 single point with band energies (16 atoms, 50 k-points, bands at 7 k-points, spin-polarised): 4.3 min on 32 vCPUs (AMD EPYC).", "PBEsol+U single point, with its SCF unconverged (16 atoms, 2×2×2 k-mesh, spin-polarised): 78 s on 4 vCPUs (Intel Xeon).", "PBEsol+U single point, 3 runs (16 atoms, 2×2×2 k-mesh, spin-polarised): 24 s to 3.3 min each on 4 vCPUs (Intel Xeon), summing to 4.2 min.", "PBEsol+U search for the lowest filling of the orbitals (16 atoms, 2×2×2 k-mesh, spin-polarised, light settings): 2.4 min on 4 vCPUs (Intel Xeon).", "HSE06 single point with band energies, with its SCF unconverged, 2 runs (16 atoms, 50 k-points, bands at 7 k-points, spin-polarised): 2.5 to 4.6 min each on 32 vCPUs (AMD EPYC).", "Together these used 12 vCPU-hours."]}}